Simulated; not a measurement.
{"formula": "GaBi", "space_group": "Cmcm", "property": "relaxed structure and formation energy", "method": {"name": "r²SCAN+rVV10", "program": "dft"}, "notes": ["DFT took every step of the relaxation. No distortion of lower symmetry was looked for, except any that an order of spins or orbitals brings, so the crystal may be unstable against one.", "The values with spin–orbit coupling rest on a further run, with no atom moved. All the others leave it out.", "The hull is built from a list of measured and predicted phases of these elements, in the same method. Most of those were relaxed by a learned potential and then loosely by DFT, which in a few left the potential's cell as it was.", "Without spin–orbit coupling, which lowers free atoms of Tl, Pb, Bi and Po, the cohesive energy is too high.", "The states at the Fermi level are averaged over about 0.1 eV.", "The formation energy is relative to α-Ga and rhombohedral Bi."], "caution": "Some of these results are doubtful; see the notes after them.", "values": {"formation_energy_eV_per_atom": 0.135, "energy_above_hull_meV_per_atom": 135, "cohesive_energy_eV_per_atom": 2.65, "band_gap_eV": 0.0, "states_at_fermi_level_per_eV_per_atom": 0.45, "unenhanced_sommerfeld_coefficient_mJ_per_K2_per_mol_of_atoms": 1.05, "density_g_per_cm3": 8.99, "volume_Å3_per_atom": 25.75, "magnetic_order": "none", "formation_energy_with_spin_orbit_eV_per_atom": 0.136, "band_gap_with_spin_orbit_eV": 0.0, "states_at_fermi_level_with_spin_orbit_per_eV_per_atom": 0.47, "dimensions_of_bonding": 3, "is_polar": false, "nearest_neighbours_Å": {"Ga–Ga": 2.74, "Ga–Bi": 3.03}, "neighbours": {"Ga": "6 Ga (4 at 2.74 and 2 at 3.18 Å) and 2 Bi at 3.03 Å", "Bi": "2 Ga at 3.03 Å and 4 Bi (2 at 3.18 and 2 at 3.23 Å)"}, "lowest_mixture_of_other_formulas": [{"formula": "Bi", "share_of_atoms": 0.5}, {"formula": "Ga", "share_of_atoms": 0.5}], "energy_above_that_mixture_meV_per_atom": 135, "lower_form_from_a_second_start": {"space_group": "P2_1/m", "cell": {"a": 3.208, "b": 3.334, "c": 9.864, "beta": 99.19}, "sites": [["Ga", "2e", 0.2121, 0.25, 0.4233], ["Bi", "2e", 0.9135, 0.25, 0.8332]]}}, "structure": {"cell": {"a": 3.183, "b": 16.767, "c": 3.86}, "sites": [["Ga", "4c", 0, 0.2164, 0.25], ["Bi", "4c", 0, 0.9226, 0.25]], "relaxed_in": "r²SCAN+rVV10", "before_relaxation": {"source": "a calculated one from the Alexandria database", "space_group": "P2_1/m", "cell": {"a": 3.321, "b": 4.338, "c": 7.538, "beta": 91.96}, "sites": [["Ga", "2e", 0.2281, 0.25, 0.4372], ["Bi", "2e", 0.5583, 0.25, 0.8422]]}}, "notes_on_the_results": {"notes": ["The crystal's relaxation began in space group P2_1/m with 4 atoms in the primitive cell, and ended within 0.03 Å of the higher symmetry of space group Cmcm.", "Started from a learned potential's guess instead, DFT relaxes the crystal into another form, with space group Cmcm and 26.03 Å³ per atom, which is 9 meV per atom lower.", "That form is given in the lower symmetry that it has within 0.03 Å.", "Neighbours in that form: Ga has 8 Ga (4 at 2.75, 2 at 3.21 and 2 at 3.33 Å) and 2 Bi at 3.00 Å. Bi has 2 Ga at 3.00 Å and 4 Bi (2 at 3.21 and 2 at 3.33 Å).", "In that form the strongest bonds, judged by their lengths, form layers, and the shortest contact between those is Bi–Bi at 3.65 Å.", "The other values and the later notes are of the crystal, and not of that form.", "Another structure of this formula, one from the Materials Project in space group F-43m, lies 131 meV per atom below the crystal. That structure has a formation energy of 0.004 eV per atom and 31.5 Å³ per atom, and is listed with 2 atoms in its primitive cell. On its own mesh of k-points, that structure's gap is zero in r²SCAN+rVV10.", "No moments survive from a start with parallel spins."], "on_the_method": {"known_error": "On compounds with a large volume per atom in our tests, it missed measured formation enthalpies by 0.06 eV per atom and volumes by 1.7% on average. Its competing phases and elements may have used any of our builds. Put on one zero, their energies agreed within 0.13 meV per atom in nine of ten, but about one magnetic run in fifty ended in another state."}}, "run_times": {"relaxation_and_ground_state": ["The learned potential PET-MAD, first guess at the structure, which DFT may not use (4 atoms): 13 s on 4 vCPUs (AMD EPYC).", "r²SCAN+rVV10 single point, 6 runs (4 atoms): from 9 s (300 k-points, light settings) to 17 s (324 k-points, spin-polarised, light settings) on 4 vCPUs (Intel Xeon), summing to 74 s.", "r²SCAN+rVV10 relaxation, 6 runs (4 atoms): from 8 s (378 k-points, 7 steps) to 30 s (2,112 k-points, 10 steps) on 16 vCPUs (AMD EPYC), summing to 83 s.", "r²SCAN+rVV10 relaxation (4 atoms, 126 k-points, 5 steps): 15 s on 4 vCPUs (Intel Xeon).", "r²SCAN+rVV10 single point with band energies (4 atoms, 432 k-points, bands at 591 k-points): 7 s on 16 vCPUs (AMD EPYC).", "r²SCAN+rVV10 single point with density of states (4 atoms, 1,620 k-points): 23 s on 16 vCPUs (Intel Xeon).", "r²SCAN+rVV10+SOC single point with density of states (4 atoms, 1,620 k-points): 27 s on 16 vCPUs (AMD EPYC).", "Together these used 44 vCPU-minutes."]}}